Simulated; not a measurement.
{"formula": "SiC", "space_group": "R3m", "property": "band gap", "method": {"name": "HSE06, without phonons or spin–orbit coupling, but for the values that name the coupling", "program": "our DFT code", "known_error": "In our tests on 150 semiconductors to which it gave 1 to 4 eV, HSE06 missed the measured gap by 0.3 eV on average, and was up to about 1 eV too narrow in ionic ones."}, "notes": ["HSE06's band edges were sought on its k-mesh, at points where the ground state's bands lie at or near their edges, and where its own levels pointed to a narrower gap. So a place that symmetry doesn't fix is usually taken from those bands, and is only rough.", "Coordinates of k are in the reciprocal axes of the conventional cell."], "caution": "The crystal's structure or ground state is in some doubt; see the notes after the results.", "structure": {"cell": {"a": 3.078, "c": 68.004}, "sites": [["Si", "3a", 0, 0, 0], ["Si", "3a", 0, 0, 0.0741], ["Si", "3a", 0, 0, 0.1482], ["Si", "3a", 0, 0, 0.2223], ["Si", "3a", 0, 0, 0.2963], ["Si", "3a", 0, 0, 0.4445], ["Si", "3a", 0, 0, 0.5926], ["Si", "3a", 0, 0, 0.7037], ["Si", "3a", 0, 0, 0.8519], ["C", "3a", 0, 0, 0.0278], ["C", "3a", 0, 0, 0.1019], ["C", "3a", 0, 0, 0.1759], ["C", "3a", 0, 0, 0.25], ["C", "3a", 0, 0, 0.3241], ["C", "3a", 0, 0, 0.4723], ["C", "3a", 0, 0, 0.6205], ["C", "3a", 0, 0, 0.7316], ["C", "3a", 0, 0, 0.8797]], "relaxed_in": "r²SCAN", "starting_structure": "a measured one from the Crystallography Open Database"}, "values": {"band_gap_eV": 2.92, "gap_type": "indirect", "valence_top_at": "Γ", "conduction_bottom_at": "zone-boundary point k = (0, 0.5, 1)", "least_direct_gap_eV": 4.2, "least_direct_gap_at": "near k = (0, 0.5, 0.05)", "band_gap_with_spin_orbit_eV": 2.91}, "measured": ["Measured on SiC (phase not stated): band gap 2.9 eV.", "Measured on SiC (α (hexagonal), P63mc): band gap 3.0 eV.", "Measured on SiC (α, P63mc): band gap 3.03 eV (0 K, indirect).", "Measured on SiC (3C, F-43m): smallest direct gap 6.0 eV (298 K).", "Measured on SiC (cubic, F-43m): smallest direct gap 6.0 eV (300 K)."], "ground_state": {"method": "r²SCAN", "program": "our DFT code", "energy_above_hull_meV_per_atom": 0, "band_gap_eV": 2.39, "magnetic_order": "none"}, "notes_on_the_results": {"notes": ["The gap with spin–orbit coupling is HSE06's, less the 0.01 eV that the coupling takes from the gap in r²SCAN on this structure.", "The remaining notes are on the crystal's structure and ground state.", "Another structure of this formula is level with the crystal within the error of its estimate. The estimate rests on a stored DFT result in VASP's r²SCAN, shifted by a fit to the scale of our DFT code's r²SCAN. Only the shift depends on a structure that a learned potential relaxed."]}, "run_times": {"this_property": ["Our DFT code, HSE06 single point with band energies (18 atoms, 64 k-points, bands at 3 k-points): 34 s on 16 vCPUs (AMD EPYC).", "Our DFT code, r²SCAN+SOC single point with band energies (18 atoms, 64 k-points, with a search for the band edges over many further k-points): 27 s on 16 vCPUs (AMD EPYC).", "Together these used 16 vCPU-minutes.", "Of these, the runs added for a study of the band edges with spin–orbit coupling (methods run: r²SCAN+SOC) used 7.2 vCPU-minutes.", "A calculation may also rest on runs that weren't added for it."]}}